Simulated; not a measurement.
{"formula": "Ba2TiSi2O8", "space_group": "P4bm", "property": "point defect", "of": {"defect": "La on Ba's site"}, "method": {"name": "r²SCAN supercell at one k-point, searched from several starting structures in PBEsol, corrected for its size, and set against HSE06's band edges", "program": "VASP 6.6.1, with our DFT code for the band edges and the permittivity, and pydefect 0.10.1 for the correction"}, "notes": ["Charges from +1 to −1 were calculated, in a supercell of 52 atoms whose images lie 10.0 Å apart. There, at one mean-value k-point, away from Γ, VASP relaxed twelve defect structures with PBEsol, and then, with r²SCAN, the best at each charge that the defect held. A relaxation stops, often at its first step in the second functional, once it is predicted to gain under 4 meV more in the first or 8 meV in the second, and that gain is counted. One that runs out of steps may have up to 50 meV left. The size correction (after Kumagai and Oba) uses a static permittivity of 8.1 to 16.4 by axis.", "Only the nearest neighbours are listed, so longer bonds may be left out.", "The remaining notes are on the crystal's structure and ground state.", "In a wide-gap oxide of Ti, V, Nb, Ta, Mo or W, the gap in r²SCAN is typically 0 to 15% below the measured edge of absorption, by our tests."], "caution": "Some of these results are doubtful; see the notes after them.", "values": {"stable_charges": null, "transition_levels": null}, "structure": {"cell": {"a": 8.552, "c": 5.214}, "sites": [["Ba", "4c", 0.1731, 0.6731, 0], ["Ti", "2a", 0, 0, 0.4596], ["Si", "4c", 0.3719, 0.8719, 0.4831], ["O", "2a", 0, 0, 0.7833], ["O", "2b", 0.5, 0, 0.3673], ["O", "4c", 0.3736, 0.8736, 0.7884], ["O", "8d", 0.0772, 0.2073, 0.3518]], "relaxed_in": "r²SCAN", "starting_structure": "a measured one from the Crystallography Open Database"}, "ground_state": {"method": "r²SCAN", "program": "our DFT code", "energy_above_hull_meV_per_atom": 0, "magnetic_order": "none"}, "notes_on_the_results": {"notes": ["The band edges are HSE06's, by our DFT code, 5.8 eV apart. Aligned by the mean electrostatic potential, HSE06's valence-band top lies 0.80 eV below r²SCAN's, and its conduction-band bottom 0.70 eV above r²SCAN's, whose gap is 4.36 eV with the supercell's settings. Unless it is said below, a deep level stays put while those edges move, so its depth changes by that edge's shift.", "The defect's levels aren't settled, since at a charge of −1 the whole cell rearranged. Started from the same rearrangement, the perfect supercell gains nothing that matters in PBEsol, so the rearrangement is the defect's own, and reaches too far for this cell.", "The study goes on without counting those runs of the defect, so none of the numbers below is settled. As the Fermi level rises through the gap, the defect's charge goes from +1 to 0. (+1/0) lies 4.92 eV above the valence-band top and 0.93 eV below the conduction-band bottom. But one of the defect's orbitals is on the border between those that move with their band edge and those that don't, which leaves its donor level (between 0.23 and 0.93 eV below the conduction-band bottom) and its deepest level (between 0.23 and 0.93 eV from the nearer band edge) unsettled.", "At a charge of +1, it has 8 O at 2.48 to 2.77 Å, where Ba had 8 O at 2.66 to 3.00 Å (of which 1 O is now 3.77 Å away), and lies 0.4 Å off the site. At a charge of 0, with one unpaired electron and 72% of the atoms' spin on two Ti, it has 8 O at 2.51 to 2.78 Å, where Ba had 8 O at 2.66 to 3.00 Å (of which 1 O is now 3.88 Å away), and lies 0.5 Å off the site, and 2 O atoms have moved 0.7 to 0.8 Å off their sites.", "Formation energy, not settled: −1.01 eV with the Fermi level in mid-gap (−3.94 eV at the valence-band top and 0.98 eV at the conduction-band bottom), under the conditions of growth that favour the defect most, with chemical potentials, counted from the elements at 0 K, of −3.40 eV for La and −2.70 eV for Ba, in equilibrium with solid BaTiSi₃O₉ from the Materials Project, solid TiSi from the Materials Project, solid Ba₂Ti₁₃O₂₂ from the Materials Project and solid Ba₂La₂Si₄O₁₃ (structure by analogy). Where the energy is below zero, the defect would form until it had moved the Fermi level.", "At a charge of 0 the defect can capture a hole from the valence-band top, which frees 4.92 eV. Its luminescence isn't settled, since its level (+1/0) turns on whether one of its orbitals moves with a band edge, which is in doubt, so these numbers are only for information. The atoms then move, by 2.6 amu^½ Å in mass-weighted distance, and give 0.57 eV to phonons, so the emission peaks at 4.35 eV. Of that relaxation, 0.35 eV is the correction for the cell's size, mostly for the ions' polarisation beyond it. The motion and its forces are only those within the cell. By the forces that set off that motion, the phonons' mean energy is 83 meV, and so the Huang–Rhys factor is 6.8. That makes the band 0.51 eV wide at half its height in the cold, and 0.53 eV at 300 K. The two states' parabolas cross 8.3 eV up, which is the classical barrier to capture without light. Any error in HSE06's gap passes into these energies.", "At a charge of 0 and −1 at least one starting structure didn't settle, or rearranged the whole cell, and is left out. Where La has a partly filled d or f shell, its levels are less sure, since r²SCAN misplaces such a shell. At a charge of −1 the extra electrons spread widely from each of the search's usual starting structures that settled in PBEsol, whose conduction band lies too low. A DX centre isn't ruled out.", "These further numbers aren't settled. Another state at a charge of −1 isn't counted, since the whole cell rearranged. If it is counted, then by r²SCAN's own states, at +1, 0 and −1, the uncounted state at a charge of −1 misses being stable by 1.34 eV. A carrier in a wide orbital is counted from its band edge there, and moves with it from r²SCAN to HSE06. The energy of so spread an electron depends on the cell. At its one k-point, the perfect crystal's lowest empty level lies 0.07 eV above the conduction-band bottom."], "on_the_method": {"known_error": "Twenty donors' levels were 0.15 eV from measured ones on average, but the seven deeper than 0.1 eV were 0.4 off and the worst 1.4; formation energies were 0.5 eV off for Schottky and Frenkel pairs, nearly all in halides, and a like calculation of neutral oxygen vacancies was 0.8 eV off."}}, "run_times": {"this_property": ["Our DFT code, r²SCAN single point (26 atoms, 24 k-points): 9 s on 4 vCPUs (Intel Xeon 6975P-C).", "Our DFT code, HSE06 single point with band energies (26 atoms, 16 k-points, bands at 5 k-points): 2.0 min on 16 vCPUs (AMD EPYC).", "Our DFT code, r²SCAN single point with band energies (26 atoms, 54 k-points, bands at 4 k-points): 25 s on 4 vCPUs (Intel Xeon 6975P-C).", "Our DFT code, r²SCAN DFPT Γ-point phonons, permittivity and Born charges with their ground state (26 atoms, 24 k-points, further k-points of its own for the field's response): 98 s on 16 vCPUs (AMD EPYC).", "pydefect, finite-size charge corrections, 13 runs: 1 to 3 s each on 4 vCPUs (AMD EPYC), summing to 27 s.", "Its runs, timed or not, include those on the perfect crystal, and any on an element, but not those behind its hull of competing phases."]}}